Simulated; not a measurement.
{"formula": "Ag2InGaS4", "space_group": "I-4", "property": "electronic permittivity and Born charges", "method": {"name": "HSE06 perturbation theory, with the ions held, on the structure from r²SCAN", "program": "dft", "known_error": "In our tests of HSE06 on 19 crystals without moments, the electronic permittivity was typically 2% from the measured one, and at worst 35% too low."}, "notes": ["The indices and the reflectance, at normal incidence, hold well below the gap and above the vibrations, and the polarisability is by Clausius and Mossotti's relation. A single permittivity is a mean over directions, and the single index and the reflectance follow from the mean electronic permittivity. The principal indices are listed lowest first, and the birefringence is their spread.", "Tensors have x along a and y in the plane of a and b, and a Born tensor is that of the atom at its site's listed position, with a row for each direction of the field. An element's sites are numbered in the structure's order.", "The structure's stability wasn't tested in HSE06.", "The remaining notes are on the crystal's structure and ground state.", "r²SCAN puts Cu's and Ag's filled d levels too high, so such a compound's gap is typically 0.6 to 1.1 eV too narrow, and can close."], "caution": "Some of these results are doubtful; see the notes after them.", "values": {"electronic_permittivity": 5.78, "refractive_index": 2.4, "principal_refractive_indices": [2.385, 2.414, 2.414], "birefringence": 0.03, "reflectance_below_the_gap": 0.17, "electronic_polarisability_Å3_per_formula_unit": 27.0, "electronic_permittivity_tensor": [[5.83, 0, 0], [0, 5.83, 0], [0, 0, 5.69]], "born_charges_e": [{"site": "Ag1", "mean": 1.1, "tensor": [[1.14, -0.05, 0], [0.05, 1.14, 0], [0, 0, 1.02]]}, {"site": "Ag2", "mean": 1.12, "tensor": [[1.23, 0, 0], [0, 1.23, 0], [0, 0, 0.9]]}, {"site": "In", "mean": 2.94, "tensor": [[2.85, -0.2, 0], [0.2, 2.85, 0], [0, 0, 3.12]]}, {"site": "Ga", "mean": 2.76, "tensor": [[2.71, 0.31, 0], [-0.31, 2.71, 0], [0, 0, 2.84]]}, {"site": "S", "mean": -1.98, "tensor": [[-1.8, 0.07, 0.09], [0.11, -2.16, -0.71], [0.1, -0.62, -1.97]]}]}, "structure": {"cell": {"a": 5.824, "c": 10.872}, "sites": [["Ag", "2a", 0, 0, 0], ["Ag", "2c", 0, 0.5, 0.25], ["In", "2b", 0, 0, 0.5], ["Ga", "2d", 0, 0.5, 0.75], ["S", "8g", 0.2244, 0.2653, 0.6316]], "relaxed_in": "r²SCAN", "starting_structure": "a calculated one from the Materials Project"}, "ground_state": {"method": "r²SCAN", "program": "dft", "energy_above_hull_meV_per_atom": 0, "magnetic_order": "none"}, "notes_on_the_results": {"notes": ["Where the gap without exact exchange is narrow or closed, as it is here, HSE06's electronic permittivity can be far off."]}, "run_times": {"this_property": ["HSE06 single point (8 atoms, 4×4×4 k-mesh): 48 s on 16 vCPUs (AMD EPYC).", "HSE06 DFPT permittivity and Born charges with their ground state (8 atoms, 4×4×4 k-mesh, 4×4×4 k-mesh for the field's response in a reduced basis, 2×2×2 k-mesh for the exact exchange in that response): 4.2 min on 32 vCPUs (AMD EPYC).", "Together these used 2.4 vCPU-hours."]}}